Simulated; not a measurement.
{"formula": "CaPd9Bi2", "space_group": "P4/mmm", "property": "orbital make-up of the electronic states", "method": {"name": "r²SCAN, with Löwdin's projections of the states", "program": "our DFT code", "known_error": "In our tests on 61 crystals, our DFT code and VASP agreed within 0.05 eV on a centre and 1 point on a share nine times in ten, but another choice of orbitals often changes a share by 10 to 60% of itself, and typically moves a centre by 0.1 eV, or by 0.3 for an early metal's d and 0.7 for a metal's p."}, "notes": ["Our DFT code projects the states on free atoms' orbitals, made orthogonal by Löwdin's method, and our own script averages over energy, so counts and shares are approximate.", "A shell's centre is the mean energy of the middle 80% of its filled states, over all its element's atoms, and its marks are the means around their 10% and 90% points. Its count includes its share of the bonds, so a formally empty shell has one too.", "Energies are from the Fermi level, and states are counted down to −12 eV, or −17 for Bi 6s and Bi 6p. A shell may have gaps between its marks, so its centre is a mean and needn't be a level. Weight in a distant band can pull a mark far out, and the centre too.", "Densities of states are of both spins, and are converged to about 5%, except beside narrow peaks and in dips. Those at the Fermi level are averaged over about 0.1 eV, so beside a steep edge they take in its tail.", "The rest of the states lies in shells that aren't named, such as most elements' outer s, or in no orbital, as between the atoms. Most metals' empty p shells aren't projected on, so their neighbours' counts and shares take in part of that weight.", "The empty d shell of Ca is projected on for the shares, and not for the counts.", "The d shell of Ca is wide enough to take in part of the neighbours' states, so its weight at the Fermi level can be too high.", "These states are calculated without spin–orbit coupling, which would split Bi 6p."], "values": {"filled_shells": {"Pd 4d": {"electrons_per_atom": 9.4, "centre_eV": -2.63, "lower_mark_eV": -4.4, "upper_mark_eV": -1.1}, "Bi 6s": {"electrons_per_atom": 1.7, "centre_eV": -11.31, "lower_mark_eV": -12.6, "upper_mark_eV": -2.3}, "Bi 6p": {"electrons_per_atom": 2.9, "centre_eV": -4.7, "lower_mark_eV": -6.1, "upper_mark_eV": -1.4}}, "states_at_the_fermi_level_per_eV_per_atom": 0.26, "mean_states_per_eV_per_atom_in_ranges_from_the_fermi_level": {"−1.5 to 0 eV": 0.95, "−0.3 to 0 eV": 0.35, "0 to 0.3 eV": 0.27, "0 to 1.5 eV": 0.39}, "shares_at_the_fermi_level_percent": {"Pd 4d": 52, "Bi 6p": 22, "Ca 3d": 2, "Bi 6s": 2, "the rest": 21}, "states_at_the_fermi_level_per_eV_per_atom_of_its_element": {"Ca 3d": 0.075, "Pd 4d": 0.18, "Bi 6s": 0.033, "Bi 6p": 0.34}}, "structure": {"cell": {"a": 4.092, "c": 12.289}, "sites": [["Ca", "1a", 0, 0, 0], ["Pd", "1c", 0.5, 0.5, 0], ["Pd", "2e", 0, 0.5, 0.5], ["Pd", "2h", 0.5, 0.5, 0.3384], ["Pd", "4i", 0, 0.5, 0.1693], ["Bi", "2g", 0, 0, 0.3281]], "relaxed_in": "r²SCAN", "starting_structure": "a calculated one from the Alexandria database"}, "ground_state": {"method": "r²SCAN", "program": "our DFT code", "energy_above_hull_meV_per_atom": 13, "magnetic_order": "none"}, "notes_on_the_results": {"notes": ["Within 1.5 eV of the Fermi level the density of states, per eV and atom and averaged over about 0.1 eV, is highest (2.30) at the lower end of that range. Within 1.5 eV of the Fermi level it is lowest (0.25) at +0.05 eV."]}, "run_times": {"this_property": ["Our DFT code, r²SCAN single point with density of states, 2 runs (12 atoms, 243 k-points, 1,536-point k-mesh for the density of states): 28 s each on 16 vCPUs (AMD EPYC).", "Of these, the runs added for the analysis of the shells (methods run: r²SCAN) used 7.5 vCPU-minutes.", "Of these, the runs added for the analysis of the Fermi level (methods run: r²SCAN) used 7.5 vCPU-minutes.", "A calculation may also rest on runs that weren't added for it."]}}